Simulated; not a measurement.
{"formula": "Eu2BN2Cl", "space_group": "R-3m", "property": "electric field gradients and quadrupole couplings", "method": {"name": "r²SCAN", "program": "dft", "known_error": "In our tests on 74 crystals, none a known magnet or with a U, 83 quadrupole couplings lay typically 10% from the measured ones, but small ones can be far off, and in four salts with nearly degenerate d orbitals Fe's Mössbauer splittings were mostly 1.6 to 3 times too large."}, "notes": ["The gradients are for atoms at rest. Vzz is the tensor's principal value of largest size. A coupling is the size of eQVzz/h, for the isotope's tabulated quadrupole moment Q (Stone, IAEA, INDC(NDS)-0833, 2021).", "Spin–orbit coupling is left out, which can move the gradients at and beside Eu. In our tests it moved some heavy elements' by next to nothing, and Bi's in Bi₂Se₃ by over half.", "We haven't compared a gradient at Eu with measurement, so the known error doesn't cover it.", "The gradients are those of the magnetic state, whose order, uneven filling of the orbitals or slight distortion can give a site a gradient or an asymmetry that the structure's symmetry forbids. Where it makes a site's atoms differ, the largest is given. An NQR line leaves out the hyperfine field of that order, which would split it.", "The remaining notes are on the crystal's structure and ground state.", "r²SCAN can make the volume of a compound of divalent Eu 5% too small.", "r²SCAN can choose the wrong magnetic order in a metal."], "caution": "Some of these results are doubtful; see the notes after them.", "values": {"sites": {"Eu": {"Vzz_1e21_V_per_m2": 19.6, "asymmetry": 0.0, "isotope": "151Eu", "quadrupole_coupling_size_MHz": 429, "highest_NQR_line_MHz": 129}, "B": {"Vzz_1e21_V_per_m2": -3.52, "asymmetry": 0.0, "isotope": "11B", "quadrupole_coupling_size_MHz": 3.46, "highest_NQR_line_MHz": 1.73}, "N": {"Vzz_1e21_V_per_m2": -0.35, "asymmetry": 0.0, "isotope": "14N", "quadrupole_coupling_size_MHz": 0.174, "highest_NQR_line_MHz": 0.131}, "Cl": {"Vzz_1e21_V_per_m2": 0.14, "asymmetry": 0.0, "Vzz_axis": "along c", "isotope": "35Cl", "quadrupole_coupling_size_MHz": 0.269, "highest_NQR_line_MHz": 0.134}}}, "structure": {"cell": {"a": 3.988, "c": 25.759}, "sites": [["Eu", "6c", 0, 0, 0.2475], ["B", "3a", 0, 0, 0], ["N", "6c", 0, 0, 0.0521], ["Cl", "3b", 0, 0, 0.5]], "relaxed_in": "r²SCAN", "starting_structure": "a calculated one, made by putting other elements into a structure from the Materials Project or the Crystallography Open Database and relaxing it with the learned potential PET-OMat"}, "ground_state": {"method": "r²SCAN", "program": "dft", "energy_above_hull_meV_per_atom": 0, "magnetic_order": "ferromagnetic", "kind_of_order_is_decided_in_this_method": false}, "notes_on_the_results": {"notes": ["By Löwdin's projections, Cl's p orbital along the axis of Vzz holds 1.79 electrons, and the two across it 1.81 each on average. These counts move charge from anions to cations, so they compare only between sites with like neighbours, and to about 0.03 electron. In our tests an imbalance of under 0.2 electron followed the gradient poorly.", "At Eu, B and N, a coarser mesh of k-points may change the gradient by up to a quarter, or by 0.04 × 10²¹ V/m² where it is small.", "The remaining notes are on the crystal's structure and ground state.", "The magnetic order is undecided, since the lowest states are too close to rank with confidence.", "r²SCAN puts europium's filled 4f states too high, which often closes a gap, and then makes its magnetic order unreliable. In that functional the crystal's electrons nearly fill whole bands, so the real one may well be a semiconductor."]}, "run_times": {"this_property": ["r²SCAN single point with electric field gradients, 2 runs (6 atoms, spin-polarised): 38 s (2,000 k-points) and 64 s (4,096 k-points) on 16 vCPUs (Intel Xeon).", "r²SCAN single point (6 atoms, 800 k-points, spin-polarised): 99 s on 4 vCPUs (Intel Xeon).", "Together these used 34 vCPU-minutes."]}}